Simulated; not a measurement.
{"formula": "ZnMn3N2", "space_group": "P6_3/mmc", "property": "plasma frequency and Fermi velocity", "method": {"name": "r²SCAN", "program": "The DFT code and BoltzTraP2 26.3.1", "known_error": "In our tests on 28 metals, its plasma frequencies missed the measured ones by 13% in the median and were mostly too high, most of all in the magnets Fe and FeSn, at 1.7 and 2.6 times the measured."}, "notes": ["BoltzTraP2 interpolated the bands from 2432 irreducible k-points. The sums over the Fermi surface are at 300 K, without spin–orbit coupling, averaged over magnetic domains. The plasma frequency is Drude's, unscreened. All electrons are taken to have one mean free path λ, which isn't calculated. Correlations that make electrons heavier are left out.", "These are the figures of the magnetic order that is given, and can change much with that order.", "The remaining notes are on the crystal's structure and ground state.", "r²SCAN can give a metal moments that are too large, or that the real one lacks, and can choose the wrong order.", "r²SCAN's large moments on Mn made several metals' volumes over 5% too large in our tests."], "caution": "The crystal's structure or ground state is in some doubt; see the notes after the results.", "values": {"plasma_frequency_eV": 2.59, "rms_fermi_velocity_1e5_m_per_s": 3.07, "resistivity_times_mean_free_path_1e-16_ohm_m2": 24.6, "lowest_plasma_frequency_eV": 2.13, "highest_plasma_frequency_eV": 2.79, "resistivity_times_mean_free_path_along_best_axis_1e-16_ohm_m2": 21.8, "resistivity_times_mean_free_path_along_worst_axis_1e-16_ohm_m2": 33.3}, "structure": {"cell": {"a": 2.913, "c": 17.974}, "sites": [["Zn", "2b", 0, 0, 0.25], ["Mn", "2a", 0, 0, 0], ["Mn", "4f", "1/3", "2/3", 0.1314], ["N", "4f", "1/3", "2/3", 0.5679]], "relaxed_in": "r²SCAN", "starting_structure": "a calculated one from the Open Quantum Materials Database"}, "ground_state": {"method": "r²SCAN", "program": "dft", "energy_above_hull_meV_per_atom": 38, "magnetic_order": "antiferromagnetic"}, "notes_on_the_results": {"notes": ["The plasma frequency is 2.79 eV in the ab plane and 2.13 along c, with a root mean square of 2.59. On their own k-mesh, these sums have 0.30 states per eV and atom at the Fermi level.", "The resistivity times λ is 21.8 × 10⁻¹⁶ Ω m² in the ab plane and 33.3 along c, with a harmonic mean of 24.6.", "The remaining notes are on the crystal's structure and ground state.", "In its magnetic order, a distortion strains the crystal by up to 1.5% and shifts atoms by up to 0.08 Å, which is averaged out in the structure that is given."]}, "run_times": {"this_property": ["r²SCAN single point with band energies, 14 runs (24 atoms, 336 k-points, spin-polarised): from 36 s (bands at 68 k-points) to 2.1 min (bands at 320 k-points) on 16 vCPUs (AMD EPYC), summing to 19 min.", "BoltzTraP2, band interpolation and Boltzmann transport, 5 runs (24 atoms, 16 bands): from 5 s (68 irreducible k-points) to 50 s (2,432 irreducible k-points) on 4 vCPUs (AMD EPYC), summing to 81 s.", "Together these used 5.2 vCPU-hours."]}}